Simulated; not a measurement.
{"title": "Selective deposition: a molecule's loss from a full layer of tBuCOOH [pivalic acid] on bare Cu(111), by heat", "notation": "A star marks what is bound to the surface. Where an atom or a bond is called the face's, it may be the layer's.", "scope": "Only a few sorts of loss were searched, and “the by-product” is whatever leaves the layer. The molecule's going back as it came isn't among them. What a scission leaves on the metal wasn't followed further. No other isomer of what leaves was searched.", "series": [{"series": "Selective deposition: a molecule's loss from a layer of tBuCOOH [pivalic acid] on each surface, by heat", "what_changes": "the surface"}, {"series": "Selective deposition: a molecule's loss from a layer of each inhibitor on bare Cu(111), by heat", "what_changes": "the inhibitor"}], "method": {"slab": "The slab was cut from the bulk crystal, with 4 atomic layers. The lowest 2 are held at the bulk's places. Its pattern was then repeated in a wider cell. It carries a layer of C₅H₉O₂ from tBuCOOH, held by O–Cu bonds (tBuCOOH → C₅H₉O₂* + ½ H₂), with 5 in the cell, or 3.4 per nm². Learned potentials proposed that packing, and it's full by our own criterion. For each sort of loss up to three molecules were tried, from the half that the potential finds better held (or the nearest pairs, for a disulfide), and the easiest is given. A weaker one may go sooner, and the last ones later. For this record DFT relaxed all but the 54 held atoms of the slab's 188 (Cu₁₀₈C₂₅H₄₅O₁₀), in a periodic cell of 13.08 by 13.08 Å at 120° (1.48 nm²) that is 27.5 Å high.", "dft": "Plane-wave PAW DFT, with a cutoff of 540 eV (around which the plane waves fade out), a 2×2 mesh of k-points shifted from Γ by 0.5 and 0.5 of a step, Gaussian smearing of 0.2 eV and a dipole correction. Each gas is one molecule in a box, at the same cutoff. Structures were converged on r²SCAN+rVV10's own forces, to 0.03 eV/Å unless a doubt says otherwise, by our optimiser, in which a learned potential only chooses the next point. Each energy is then a single point with a search for lower electronic states, magnetic ones included. The values in optB88-vdW, rev-vdW-DF2 and RPBE are such single points on r²SCAN+rVV10's structures, and not those methods' own minima or saddles. RPBE has no dispersion term, so can put a state that dispersion binds, as it does a large adsorbed molecule, far too high.", "search_for_reactions": "The sorts of reaction were chosen by rule, from the molecule's groups and the face's sites. Each was searched with the potential PET-MAD (PET-MAD-S 1.6, learned from r²SCAN without spin), with D3(BJ) added, from many conformers at a few sites of each kind, by climbing from half-made bonds and by driving them. DFT followed the likeliest paths of the likeliest sorts, going by their tops and by how firmly their products are held. A product is its own path's, where one was joined, and a lower one may lie at another site. A saddle has a negative curvature in DFT, and was followed down on both sides. No barrier was searched for between the layer and a path's own start. A lower path, or another reaction altogether, may exist.", "warnings": "The optimiser's points go through the program's interface for dynamics, which can warn of a trajectory's energy whenever the search jumps to an unrelated structure. A real change of electronic state at a given structure shows against its single point, and is then listed as a doubt.", "states": "All of these are r²SCAN+rVV10's, unless a key names another method. An atom's number is its place in the cell, and a bonded neighbour is any atom within about 1.3 times the sum of the covalent radii, which at a saddle can be a mere contact. Energies count from the surface before the step, with any arriving gas far away. An imaginary wavenumber is from DFT's curvature along a direction that the optimiser's model gave, so its size is a lower limit. The dipole is the whole cell's, and is positive where its positive end is on top. Positions are those of the molecule and the atoms that hold it, with the vacuum along +z."}, "known_errors": ["This method's transition states missed our check against measurements: r²SCAN+rVV10 put 18 of 19, mostly of small molecules on silicon and metals, lower against the gas than experiments do, and was off by 0.38 eV on average (76% of their mean size, or 3.7 decades in a rate at 250 °C), and rev-vdW-DF2 by 0.30 eV (59%). A second check judged r²SCAN+rVV10's mean errors by pass marks that we fixed beforehand. Its measurements are mostly of small molecules, and its desorptions mostly of weakly bound ones, near 200 K. The 55 free-energy barriers to desorption from metals were 22% off, mostly too high, which passes, but is no better than guessing one value for all (rev-vdW-DF2 was 30% off, mostly too low, and misses). Without Au and Ag r²SCAN+rVV10's error is 32%, which would miss. The 31 on bare oxides and graphite were 18% off, which passes (rev-vdW-DF2 was 29% off, and misses). The 20 prefactors of desorption were 1.5 decades off, mostly too high, which only just passes, but is no better than guessing one value for all. The 16 free-energy barriers to a first reaction on metals were 26% off, mostly too low, which misses (rev-vdW-DF2 was 26% off, mostly too low, and misses). The 14 free-energy barriers to a layer's decomposition on metals were 51% off, mostly too high, which misses, and is no better than guessing one value for all (rev-vdW-DF2 was 50% off, and misses). The worst was four times too high, in a perfect layer that left its fragments no free site, and 3 more layers gave no value. The 10 chances that a precursor reacts at a collision were 4.2 decades off, too high in 8, which misses, and is no better than guessing one value for all (rev-vdW-DF2 was 4.0 decades off, too high in 8, and misses). About half of those references are our estimates from the dose that saturates a face, whereas the calculation is for its best site. The 12 chances that H₂ or CH₄ reacts at a collision with a metal were 1.6 decades off, too high in 12, which passes (rev-vdW-DF2 was 1.0 decades off, too high in 10, and passes). The 43 full layers' densities were 27% off, which misses. On metals the outcome was right for 42 of 43 molecules that react on heating, and 18 of 27 that leave whole, which misses. Another 5 of its slowest cases hadn't ended. No rate was checked for a precursor of Mo, Ru or Hf, on a native oxide, or for any precursor on a layer.", "Outside the rates, energies are electronic ones, extrapolated to no smearing, with no zero-point, thermal or entropy terms and no spin–orbit coupling. They hold for this slab and coverage, and the slab's size wasn't varied for this case.", "The layer is one small, perfect patch, and its neighbours' rearranging adds noise to every energy. A molecule beside a gap, a step or an earlier loss may go much sooner. One that has made further bonds to the face or to its neighbours, which this layer leaves out, may go much later.", "These are calculated steps on ideal slabs, and no forecast of whether or where a film grows, even where the methods agree. A rule that we built on such steps called 22 of 50 published cases of selective deposition rightly (44%), where always saying “no selectivity” gets 25."], "doubts": ["An acid's layer on a metal may also decompose by C–H scission, which wasn't searched, and so may go far sooner than this.", "Some of these results are doubtful; see the notes after them."], "reactions": [{"sort": "C–C scission", "equation": "C₅H₉O₂* → C₄H₉* + CO₂", "outcome": "DFT joined no sound path from the reactants to the product. A further search near the proposed top found a saddle.", "values": [{"quantity": "energy of the highest saddle, from the surface before it", "eV": {"r²SCAN+rVV10": 2.76, "optB88-vdW": 2.81, "rev-vdW-DF2": 2.78, "RPBE": 3.31}, "agreement": "The slab's 3 methods with dispersion agree on the sign, and span 0.05 eV, or 2% of r²SCAN+rVV10's value. RPBE, without dispersion, has the same sign as r²SCAN+rVV10."}, {"quantity": "reaction energy with the by-product in the gas, from the surface before it", "eV": {"r²SCAN+rVV10": 1.45, "optB88-vdW": 1.25, "rev-vdW-DF2": 1.17, "RPBE": 0.39}, "agreement": "The slab's 3 methods with dispersion agree on the sign, and span 0.28 eV, or 19% of r²SCAN+rVV10's value. RPBE, without dispersion, has the same sign as r²SCAN+rVV10."}], "states": [{"state": "the saddle", "lengths_Å": {"C177–C174": 2.5, "C174–Cu84": 2.23, "O178–Cu83": 2.09, "O179–Cu84": 2.69}, "imaginary_wavenumber_per_cm": 50, "bonded_neighbours_Å": {"Cu83": "O178 2.09, C177 2.32, 9 Cu at 2.47 to 2.65", "Cu84": "C177 1.99, C174 2.23, Cu104 2.50, Cu82 2.57, Cu85 2.59, Cu83 2.65, Cu87 2.69, Cu86 2.72", "C174": "C173 1.51, C176 1.52, C175 1.53, Cu84 2.23", "C177": "O178 1.25, O179 1.25, Cu84 1.99, Cu83 2.32, Cu86 2.36", "O178": "C177 1.25, Cu83 2.09", "O179": "C177 1.25, Cu86 2.10"}, "bader_charges_e": {"Cu83": 0.17, "Cu84": 0.26, "C174": -0.1, "C177": 1.58, "O178": -1.19, "O179": -1.18}, "work_function_eV": 4.02, "dipole_e_Å": 0.77}, {"state": "the surface after the step", "is": "a minimum", "lengths_Å": {"C174–Cu82": 2.05}, "bonded_neighbours_Å": {"Cu82": "C174 2.05, 9 Cu at 2.49 to 2.67", "Cu83": "9 Cu at 2.46 to 2.54", "Cu84": "9 Cu at 2.45 to 2.53", "C174": "C175 1.52, C176 1.53, C173 1.53, Cu82 2.05"}, "bader_charges_e": {"Cu82": 0.11, "Cu83": 0.03, "Cu84": 0.04, "C174": -0.11}, "work_function_eV": 4.03, "dipole_e_Å": 0.77}], "positions_Å": {"the saddle": "Cu83 -1.51 2.52 12.14; Cu84 0.67 3.87 12.80; Cu86 0.75 1.23 12.15; C173 0.08 5.92 14.81; C174 0.83 4.61 14.90; C175 0.33 3.89 16.15; C176 2.33 4.80 14.98; C177 -0.09 2.46 13.98; O178 -1.31 2.50 14.23; O179 0.78 1.59 14.22", "the surface after the step": "Cu82 -1.43 5.02 12.33; Cu83 -1.49 2.50 12.09; Cu84 0.70 3.76 12.08; C173 -1.80 3.76 14.90; C174 -1.22 5.07 14.37; C175 0.22 5.20 14.87; C176 -2.02 6.25 14.89"}}, {"sort": "C–O scission", "equation": "C₅H₉O₂* → C₅H₉O* + O*", "reacting_bonds": {"where_the_path's_search_began": "with the C brought to a Cu atom bonded to nine Cu and one O, for the first molecule that was tried", "bonds_to_break": ["C145–O147"], "pairs_that_the_search_drew_together": ["C145–Cu93"]}, "outcome": "One saddle was found on the path.", "doubts": ["Some of these results are doubtful; see the notes after them."], "values": [{"quantity": "energy of the highest saddle, from the surface before it", "eV": {"r²SCAN+rVV10": 1.76, "optB88-vdW": 1.86, "rev-vdW-DF2": 1.81, "RPBE": 2.25}, "agreement": "The slab's 3 methods with dispersion agree on the sign, and span 0.10 eV, or 6% of r²SCAN+rVV10's value. RPBE, without dispersion, has the same sign as r²SCAN+rVV10."}, {"quantity": "reaction energy with all the products on the surface, from the surface before it", "eV": {"r²SCAN+rVV10": 1.45, "optB88-vdW": 1.66, "rev-vdW-DF2": 1.62, "RPBE": 2.17}, "agreement": "The slab's 3 methods with dispersion agree on the sign, and span 0.21 eV, or 14% of r²SCAN+rVV10's value. RPBE, without dispersion, has the same sign as r²SCAN+rVV10."}], "states": [{"state": "the saddle", "is": "a saddle", "energy_eV": 1.76, "lengths_Å": {"C145–O147": 1.96, "C145–Cu93": 1.99}, "imaginary_wavenumber_per_cm": 295, "bonded_neighbours_Å": {"Cu93": "O147 1.98, C145 1.99, 9 Cu at 2.43 to 2.69", "C145": "O146 1.23, C142 1.53, Cu93 1.99", "O147": "Cu98 1.92, Cu97 1.94, Cu93 1.98"}, "bader_charges_e": {"Cu93": 0.27, "C145": 0.89, "O147": -0.98}, "work_function_eV": 4.01, "dipole_e_Å": 0.79, "other_bonds_since_the_reactants": "Cu92–O146, Cu97–O147 and Cu98–O147 formed, and Cu88–O146 parted"}, {"state": "the path's end", "is": "a minimum", "energy_eV": 1.45, "lengths_Å": {"C145–O147": 2.78, "C145–Cu93": 2.11}, "bonded_neighbours_Å": {"Cu93": "O147 1.91, C145 2.11, 9 Cu at 2.43 to 2.67", "C145": "O146 1.24, C142 1.54, Cu88 2.11, Cu93 2.11", "O147": "Cu98 1.85, Cu97 1.88, Cu93 1.91"}, "bader_charges_e": {"Cu93": 0.36, "C145": 0.67, "O147": -1.03}, "work_function_eV": 3.99, "dipole_e_Å": 0.8, "other_bonds_since_the_reactants": "Cu88–C145, Cu92–O146, Cu97–O147, Cu98–O147 and Cu106–O162 formed, and Cu88–O146 parted"}], "notes_on_the_results": {"doubts": ["By the path's end, Cu106–O162 formed too. The energies include that."]}}], "rates": {"about": "Rates are by transition-state theory, from each named method's energies on r²SCAN+rVV10's structures, with a value for each temperature. The spread is the range of the methods' logarithms. rev-vdW-DF2 and optB88-vdW are close kin, so their agreement shows little. Gases are ideal, with their translation, rigid rotation, symmetry number and spin. Calculated vibrations are r²SCAN+rVV10's harmonic ones, of the whole molecule and of the surface's light atoms that it engages. A small imaginary one counts as real, and any under 50 cm⁻¹ is raised to that. Estimated vibrations come from a rule of ours, which turns a gas's rigid motions into soft vibrations and is fitted to calculated ones, so their prefactors are only typical ones. On 919 calculated states, most of them outside that fit, it misses the free energy's thermal part by 12% on average (about 13-fold in a rate at 280 °C), and by far more with bulky ligands, so it's shifted to match a like calculated state where there is one. Every site is taken to cover 0.2 nm², to match the calculated one, to ignore its neighbours and to trap each molecule that strikes it while it's empty. Desorption follows from that by detailed balance. “At once” marks a constant over kT/h, about 10¹³ s⁻¹, where this theory fails and no spread is given. A reaction's rate is how fast an unreacted site is converted for good, if that were its only reaction. A product can fall back until its by-product leaves, or until a further step uses it up, which is assumed to take a second. Only the time that a site spends unreacted is counted, so a rate can exceed that step's. A layer's group that leaves as a molecule counts as lost only once it's in the gas. Tunnelling, other conformers and a weakly bound molecule's free gliding are left out, so the spread isn't the whole error. These are single steps on an ideal face, and not rates of growth.", "celsius": [150, 250, 350, 450], "reactions": [{"equation": "C₅H₉O₂* → C₄H₉* + CO₂", "vibrations": "estimated", "over_its_transition_state": {"log10_prefactor_per_second_at_250_C": 13.1, "arrhenius_activation_energy_eV_at_250_C": {"r²SCAN+rVV10": 2.71, "rev-vdW-DF2": 2.73, "optB88-vdW": 2.76}, "log10_rate_constant_per_second": {"r²SCAN+rVV10": [-19.1, -12.9, -8.7, -5.7], "rev-vdW-DF2": [-19.4, -13.2, -8.9, -5.9], "optB88-vdW": [-19.8, -13.5, -9.2, -6.1], "spread": [0.7, 0.6, 0.5, 0.4]}}, "log10_rate_per_site_per_second_if_it_were_the_only_reaction": {"r²SCAN+rVV10": [-19.1, -12.9, -8.7, -5.7], "rev-vdW-DF2": [-19.4, -13.2, -8.9, -5.9], "optB88-vdW": [-19.8, -13.5, -9.2, -6.1], "spread": [0.7, 0.6, 0.5, 0.4]}}, {"equation": "C₅H₉O₂* → C₅H₉O* + O*", "note": "By r²SCAN+rVV10 at 150 °C its product mostly falls back, so its rate rests on the assumed further step, and would be higher if that is quicker, as when its parts move apart on the metal or one of them desorbs.", "vibrations": "calculated and estimated", "over_its_transition_state": {"log10_prefactor_per_second_at_250_C": 13.1, "arrhenius_activation_energy_eV_at_250_C": {"r²SCAN+rVV10": 1.71, "rev-vdW-DF2": 1.76, "optB88-vdW": 1.81}, "log10_rate_constant_per_second": {"r²SCAN+rVV10": [-7.3, -3.4, -0.7, 1.2], "rev-vdW-DF2": [-7.8, -3.8, -1.1, 0.9], "optB88-vdW": [-8.4, -4.3, -1.5, 0.6], "spread": [1.1, 0.9, 0.8, 0.6]}}, "log10_reverse_rate_constant_per_second": {"r²SCAN+rVV10": [9.2, 10.0, 10.6, 11.0], "rev-vdW-DF2": [10.6, 11.2, 11.5, 11.8], "optB88-vdW": [10.6, 11.2, 11.5, 11.8], "spread": [1.4, 1.2, 0.9, 0.8]}, "log10_rate_of_first_reaching_its_product_per_site_per_second": {"r²SCAN+rVV10": [-7.3, -3.4, -0.7, 1.2], "rev-vdW-DF2": [-7.8, -3.8, -1.1, 0.9], "optB88-vdW": [-8.4, -4.3, -1.5, 0.6], "spread": [1.1, 0.9, 0.8, 0.6]}, "log10_rate_per_site_per_second_if_it_were_the_only_reaction": {"r²SCAN+rVV10": [-16.4, -13.4, -11.3, -9.8], "rev-vdW-DF2": [-18.4, -15.0, -12.6, -10.9], "optB88-vdW": [-19.0, -15.4, -13.0, -11.3], "spread": [2.6, 2.0, 1.7, 1.5]}}]}, "notes_on_the_results": {"doubts": ["In C₅H₉O₂* → C₅H₉O* + O* nothing was followed to the gas. Its products lie where the path ended, which may be far above their lowest places. So the molecule may decompose nearly as fast as it crosses that top."]}, "run_times": ["r²SCAN+rVV10 relaxation, with the learned potential PET-MAD choosing the steps, 2 runs (185 to 188 atoms): 221 to 402 s each on 16 vCPUs (AMD EPYC, Intel Xeon).", "r²SCAN+rVV10 single point, with a search for lower electronic states, 6 runs (185 to 188 atoms): 989 to 2,975 s each on 16 vCPUs (AMD EPYC, Intel Xeon).", "search for the step's paths with the learned potential PET-MAD and D3(BJ), 2 runs (188 atoms): 5,115 to 5,453 s each on 32 vCPUs (AMD EPYC, Intel Xeon).", "r²SCAN+rVV10 search for saddles and their ends in the DFT code, with the learned potential PET-MAD choosing the steps, 2 runs (188 atoms): 2,763 to 54,107 s each on 16 vCPUs (AMD EPYC, Intel Xeon).", "rev-vdW-DF2 single point, with a search for lower electronic states, 3 runs (185 to 188 atoms): 592 to 1,078 s each on 16 vCPUs (AMD EPYC, Intel Xeon).", "optB88-vdW single point, with a search for lower electronic states, 3 runs (185 to 188 atoms): 600 to 2,809 s each on 16 vCPUs (AMD EPYC, Intel Xeon).", "RPBE single point, with a search for lower electronic states, 3 runs (185 to 188 atoms): 727 to 2,183 s each on 16 vCPUs (Intel Xeon).", "rev-vdW-DF2 single points on 2 structures in the DFT code, with a search for lower electronic states (188 atoms): 1,957 s on 16 vCPUs (Intel Xeon).", "optB88-vdW single points on 2 structures in the DFT code, with a search for lower electronic states (188 atoms): 5,274 s on 16 vCPUs (Intel Xeon).", "RPBE single points on 2 structures in the DFT code, with a search for lower electronic states (188 atoms): 2,358 s on 16 vCPUs (Intel Xeon).", "search for the lowest product with the learned potential PET-MAD and D3(BJ) (188 atoms): 1,071 s on 32 vCPUs (AMD EPYC).", "r²SCAN+rVV10 relaxation of a molecule in the DFT code, with the learned potential PET-MAD choosing the steps (3 atoms): 49 s on 8 vCPUs (Intel Xeon).", "r²SCAN+rVV10 single point of a molecule in the DFT code, with a search for lower electronic states (3 atoms): 20 s on 8 vCPUs (AMD EPYC).", "r²SCAN+rVV10 search near a path's top in the DFT code, with the learned potential PET-MAD choosing the steps (188 atoms): 4,308 s on 16 vCPUs (Intel Xeon).", "rev-vdW-DF2 single point of a molecule in the DFT code, with a search for lower electronic states (3 atoms): 14 s on 8 vCPUs (AMD EPYC).", "optB88-vdW single point of a molecule in the DFT code, with a search for lower electronic states (3 atoms): 14 s on 8 vCPUs (AMD EPYC).", "RPBE single point of a molecule in the DFT code, with a search for lower electronic states (3 atoms): 10 s on 8 vCPUs (AMD EPYC).", "r²SCAN+rVV10 force constants by finite differences in the DFT code, 2 runs (188 atoms): 3,175 to 4,743 s each on 16 vCPUs (Intel Xeon)."]}